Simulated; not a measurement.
{"material": "amorphous Zr₅₁Cu₄₉", "family": "amorphous metals", "design": {"base": "Zr", "second": "Cu", "second_percent": 49, "third": null, "third_percent": 0, "fourth": null, "fourth_percent": 0}, "nominal_atomic_percent": {"Cu": 49.0, "Zr": 51.0}, "method": "One cell of this glass, which learned potentials quenched from the melt and DFT then relaxed. One cell's values scatter about the glass's. So fast a quench leaves more disorder than a real glass has, and the composition may really crystallise or unmix. VASP then calculated the cells in r²SCAN at one k-point, without spin. A cell counts as relaxed if no force is over 0.15 eV/Å. For the moduli, our DFT code relaxed the atoms of this cell further, to a tolerance of 0.01 eV/Å, in r²SCAN at one k-point, at VASP's volume and with spin treated as in VASP. No atom moved by more than 0.03 Å. Our DFT code then relaxed the atoms again under each of six strains, at ±1%. A cell gives no moduli if an atom then moves by over 0.15 Å. One k-point is coarse for a metal, so a finer mesh could move the moduli either way. The moduli are Voigt's averages, an upper bound. Neighbours are counted within the mean of their solid-angle shells, and their means are over the atoms. The mean bond length averages each kind of bond's median. The formation energy is from the elements' crystals and molecules, whose runs had their own cutoff and k-meshes, with no correction.", "check_against_measurements": {"summary": "Against measurements on amorphous metals, this method's mean error, and its root-mean-square error in a change, were: density 3% high and 9% (31 cases); Young's modulus 9% low and 17% (58 cases, and 2 with no value). Over amorphous materials of all sorts, they were 1% high and 2% for 50 bond lengths, and 1% high and 13% for 53 coordination numbers. No formation energy or thermal conductivity was compared. Magnetisations were compared almost only for alloys rich in Fe, Co and Ni. The spins start parallel, so a dilute alloy can keep a moment here and really be no ferromagnet, as Co₄₅Y₅₅ did, with 0.12 T. Moduli for which DFT relaxed the atoms under strain, as here, weren't compared with measurements. In those that were, a learned potential proposed how the atoms shift, which relaxes them less fully, and so gives stiffer values. So this record's method is probably further below measured moduli, on average, than that comparison shows.", "properties": {"density": {"bar": "missed, with an error in a change of 9%, against a bar of 5.5% and 80% for predicting no change", "least_change_taken_as_resolved": "10%"}, "Young's modulus": {"bar": "unchecked", "least_change_taken_as_resolved": "22%"}}}, "atoms_in_the_cell": {"Cu": 50, "Zr": 52}, "density_g_per_cm3": 7.362, "youngs_modulus_gpa": 56.235, "mean_coordination": 12.0, "mean_bond_length_angstrom": 2.908, "formation_energy_ev_per_atom": -0.045, "bulk_modulus_gpa": 117.584, "shear_modulus_gpa": 19.797, "failures": [], "structure_from_the_learned_potential": {"cubic_cell_side_angstrom": 12.125, "positions_angstrom": {"Cu": [[1.443, 7.895, 8.955], [3.98, 10.19, 6.171], [2.31, 6.979, 3.798], [7.45, 9.354, 2.089], [7.857, 10.603, 10.319], [0.533, 8.79, 3.414], [6.427, 6.429, 5.408], [1.23, 11.6, 10.646], [2.37, 0.797, 4.816], [4.902, 10.359, 2.304], [11.681, 7.717, 1.24], [10.436, 2.699, 0.969], [9.504, 8.8, 9.165], [1.534, 9.197, 11.056], [4.758, 5.401, 3.79], [4.896, 5.597, 9.084], [6.951, 5.98, 7.918], [3.057, 4.747, 10.869], [1.545, 3.259, 9.537], [4.393, 6.511, 1.69], [4.73, 11.882, 4.493], [7.09, 2.217, 7.118], [5.692, 10.559, 8.034], [1.282, 6.438, 11.861], [8.219, 6.917, 11.872], [6.521, 9.687, 6.018], [3.92, 0.253, 9.855], [7.607, 8.491, 4.324], [1.181, 5.615, 5.915], [9.177, 10.787, 5.175], [11.823, 1.65, 10.272], [7.024, 4.144, 4.219], [10.856, 1.757, 3.198], [0.165, 1.393, 5.788], [8.721, 6.296, 4.433], [10.777, 5.693, 12.061], [2.337, 4.578, 4.056], [0.077, 5.46, 9.885], [10.257, 3.552, 10.549], [6.911, 12.057, 6.305], [5.841, 4.058, 1.941], [0.216, 10.034, 8.587], [3.6, 6.08, 5.766], [9.664, 6.577, 1.932], [6.513, 1.7, 4.765], [5.344, 10.223, 10.347], [1.379, 11.056, 6.329], [11.988, 0.84, 0.515], [11.05, 11.933, 7.122], [1.808, 11.979, 1.847]], "Zr": [[9.524, 1.675, 8.474], [7.09, 11.313, 3.668], [4.284, 2.756, 4.129], [6.619, 11.642, 0.411], [5.749, 5.569, 11.533], [4.859, 7.843, 7.384], [2.947, 10.17, 8.777], [1.885, 8.27, 6.171], [0.416, 5.392, 2.327], [4.394, 0.984, 2.077], [9.338, 5.844, 9.48], [2.343, 5.571, 8.294], [5.369, 4.196, 6.559], [1.347, 0.829, 8.274], [8.582, 10.823, 7.791], [11.158, 9.412, 6.268], [5.716, 2.416, 11.796], [7.508, 1.973, 2.222], [11.635, 3.784, 5.021], [6.871, 8.108, 9.694], [0.516, 3.747, 11.934], [11.279, 6.826, 4.575], [2.426, 8.241, 1.494], [7.291, 3.691, 9.461], [11.336, 6.734, 7.549], [7.021, 6.443, 2.476], [11.635, 3.611, 7.932], [9.149, 9.294, 0.085], [2.373, 3.118, 6.437], [2.513, 1.598, 11.72], [9.96, 9.049, 3.096], [9.583, 4.139, 3.096], [11.451, 7.974, 10.63], [3.45, 10.771, 0.032], [10.675, 11.272, 10.298], [4.367, 0.794, 6.889], [11.822, 11.495, 4.053], [8.911, 4.506, 6.508], [12.088, 10.307, 0.941], [9.223, 1.413, 5.319], [3.616, 7.589, 10.654], [5.677, 8.548, 0.462], [1.256, 2.269, 2.64], [8.755, 1.362, 11.398], [4.821, 8.297, 4.092], [6.495, 0.691, 9.339], [3.258, 4.142, 1.357], [2.631, 10.438, 3.798], [4.164, 2.946, 9.141], [8.358, 4.349, 0.282], [8.465, 7.796, 6.744], [9.615, 11.906, 1.859]]}}, "structure_relaxed_by_dft": {"cubic_cell_side_angstrom": 12.134, "positions_angstrom": {"Cu": [[1.488, 8.244, 8.638], [4.224, 10.248, 6.109], [2.64, 7.039, 3.755], [7.569, 9.255, 2.063], [7.842, 10.637, 10.165], [0.706, 8.629, 3.28], [6.499, 6.397, 5.507], [1.304, 11.733, 10.74], [2.421, 0.798, 4.6], [5.042, 10.364, 2.297], [11.75, 7.788, 0.861], [10.3, 2.439, 0.951], [9.393, 8.921, 9.136], [1.539, 9.269, 10.955], [4.823, 5.382, 3.977], [4.697, 5.554, 8.948], [6.869, 5.938, 7.983], [2.994, 4.838, 10.86], [1.375, 3.427, 9.682], [4.561, 6.497, 1.861], [4.823, 11.97, 4.379], [7.125, 1.943, 7.183], [5.984, 10.173, 8.154], [1.239, 6.503, 11.568], [8.037, 7.033, 0.042], [6.644, 9.454, 5.983], [3.808, 0.38, 10.104], [7.98, 8.336, 4.312], [1.119, 5.777, 5.657], [9.459, 10.329, 5.083], [11.764, 1.766, 10.414], [7.087, 4.023, 4.243], [10.909, 1.572, 3.263], [0.298, 1.465, 5.742], [8.788, 5.982, 4.637], [10.606, 5.931, 11.936], [2.394, 4.624, 3.985], [11.846, 5.358, 9.877], [10.126, 3.559, 10.565], [6.457, 11.833, 6.344], [5.814, 4.064, 1.944], [0.537, 10.488, 8.677], [3.527, 5.945, 5.916], [9.749, 6.531, 1.917], [6.618, 1.607, 4.87], [5.342, 10.257, 10.47], [1.673, 11.221, 6.391], [12.024, 0.852, 0.533], [11.175, 12.09, 7.19], [1.725, 0.026, 2.094]], "Zr": [[9.453, 1.663, 8.582], [7.238, 11.169, 3.775], [4.376, 2.761, 4.062], [6.64, 11.584, 0.462], [5.615, 5.502, 11.455], [4.787, 7.796, 7.303], [3.156, 10.383, 8.78], [1.9, 8.399, 6.022], [0.338, 5.727, 2.528], [4.337, 1.034, 2.042], [9.114, 5.844, 9.537], [2.036, 5.77, 8.381], [5.449, 4.021, 6.582], [1.341, 1.009, 8.387], [8.617, 11.042, 7.634], [11.25, 9.407, 6.841], [5.606, 2.416, 11.83], [7.505, 1.886, 2.304], [11.468, 3.879, 5.042], [6.762, 8.064, 9.751], [0.286, 3.995, 12.121], [11.057, 7.125, 4.741], [2.476, 8.084, 1.285], [7.107, 3.598, 9.463], [11.214, 6.357, 7.394], [7.15, 6.318, 2.612], [11.544, 3.456, 7.925], [9.249, 9.338, 12.047], [2.335, 3.297, 6.394], [2.396, 1.827, 11.842], [10.191, 9.013, 2.817], [9.673, 4.033, 2.971], [11.488, 8.042, 10.225], [3.408, 10.836, 0.136], [10.763, 11.349, 10.25], [4.148, 0.902, 6.802], [11.971, 11.343, 4.226], [8.763, 4.338, 6.628], [0.101, 10.364, 0.942], [9.347, 1.225, 5.338], [3.643, 7.659, 10.497], [5.644, 8.488, 0.517], [1.16, 2.508, 2.707], [8.649, 1.21, 11.365], [5.108, 8.321, 3.981], [6.295, 0.564, 9.318], [3.118, 4.406, 1.344], [2.783, 10.359, 3.701], [4.002, 2.936, 9.18], [8.336, 4.352, 0.248], [8.515, 7.772, 6.891], [9.649, 11.809, 1.855]]}}, "run_times": ["tight r²SCAN relaxation in our DFT code, 6 runs (98 to 102 atoms): 47 to 166 s each on 16 vCPUs (AMD EPYC, Intel Xeon).", "r²SCAN relaxations in our DFT code at a strain of each sign, 26 runs (98 to 102 atoms): 59 to 247 s each on 16 vCPUs (AMD EPYC, Intel Xeon)."]}